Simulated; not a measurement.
{"formula": "CsSn2Cl5", "space_group": "I4/mcm", "property": "Bader charges", "method": {"name": "r²SCAN+rVV10, with Bader's analysis of the density", "program": "our DFT code", "known_error": "In our tests on over 100 crystals, our DFT code's and VASP's mean charges of an element differed by 0.01 e in the median, and by about 0.3 e at most, in perchlorates, where our DFT code's match a calculation with all the electrons."}, "notes": ["A Bader charge is not an oxidation state: in a salt it's usually smaller, and in an alloy it also counts how the atoms share the space.", "Our own script averages the atoms' charges, and gives any maximum of the density on a bond between two like atoms of a non-metal or metalloid to those atoms.", "The values leave out spin–orbit coupling.", "The remaining notes are on the crystal's structure and ground state.", "The gap of a halide in r²SCAN+rVV10 is typically 25 to 35% too narrow, by our tests."], "structure": {"cell": {"a": 8.067, "c": 14.77}, "sites": [["Cs", "4a", 0, 0, 0.25], ["Sn", "8h", 0.1788, 0.6788, 0], ["Cl", "4c", 0, 0, 0], ["Cl", "16l", 0.1643, 0.6643, 0.3738]], "relaxed_in": "r²SCAN+rVV10", "starting_structure": "a measured one from the Crystallography Open Database"}, "values": {"mean_charges_e": {"Cs": 0.87, "Sn": 1.32, "Cl": -0.7}, "mean_basin_volumes_Å3": {"Cs": 36.0, "Sn": 22.3, "Cl": 31.3}}, "ground_state": {"method": "r²SCAN+rVV10", "program": "our DFT code", "energy_above_hull_meV_per_atom": 0, "magnetic_order": "none"}, "run_times": {"this_property": ["Our DFT code, r²SCAN+rVV10 single point with Bader charges (16 atoms, 75 k-points): 33 s on 4 vCPUs (AMD EPYC)."]}}